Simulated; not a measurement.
{"formula": "Ba2GaSe4", "space_group": "P2_1/c", "property": "relaxed structure and ground state", "method": {"name": "PBE0", "program": "dft", "in_general": "The crystal is relaxed with density functional theory in a plane-wave PAW code, using PBE0, a hybrid functional with a quarter of exact exchange, with spin. DFT starts from a learned potential's guess (PET-MAD or PET-OMat) where that lies near the starting structure, and from the starting structure too where the guess goes far. A few collinear magnetic orders are tried wherever a moment survives, and the relaxation keeps the starting symmetry unless such an order lowers it. All this is at 0 K, for perfectly ordered crystals, without zero-point energy, spin–orbit coupling, a Hubbard U or long-range dispersion forces. Here r²SCAN relaxes each crystal first and searches its magnetic orders. PBE0 then relaxes it again on a coarser k-mesh, and its energy is corrected to the usual mesh by the change that r²SCAN shows between the two. In HSE06, where we tested it, that leaves an error of about 2 meV per atom in an insulator, and up to 20 in a metal. Where both functionals give a crystal no moments and a gap of over 0.15 eV, and r²SCAN shows that the coarser mesh displaces its structure, that is corrected in the same way.", "caveats": ["Here k is in the reciprocal axes of the conventional cell. PBE0 is meant for wide gaps. In our tests, those that it put under 5 eV were 0.5 eV too wide on average, though ZnO's and AgCl's were a little too narrow."]}, "values": {"volume_Å3_per_atom": 31.14, "density_g_per_cm3": 5.03, "formation_energy_eV_per_atom": -1.652, "band_gap_eV": 2.73, "least_direct_gap_eV": 2.73, "magnetic_order": "none"}, "structure": {"cell": {"a": 13.29, "b": 6.472, "c": 20.91, "beta": 104.21}, "sites": [["Ba", "4e", 0.029, 0.2326, 0.1882], ["Ba", "4e", 0.1183, 0.2383, 0.4615], ["Ba", "4e", 0.3555, 0.7444, 0.4515], ["Ba", "4e", 0.3931, 0.2338, 0.2835], ["Ga", "4e", 0.1971, 0.6842, 0.599], ["Ga", "4e", 0.3843, 0.1773, 0.5981], ["Se", "4e", 0.0802, 0.7279, 0.1632], ["Se", "4e", 0.1123, 0.7357, 0.4828], ["Se", "4e", 0.1866, 0.0523, 0.3261], ["Se", "4e", 0.188, 0.0808, 0.825], ["Se", "4e", 0.2283, 0.1862, 0.1251], ["Se", "4e", 0.373, 0.6935, 0.1148], ["Se", "4e", 0.3832, 0.2463, 0.4865], ["Se", "4e", 0.4592, 0.7359, 0.3224]], "relaxed_in": "PBE0", "starting_structure": "a calculated one from the Materials Project", "before_relaxation": {"space_group": "P2_1/c", "cell": {"a": 13.436, "b": 6.541, "c": 21.035, "beta": 104.29}, "sites": [["Ba", "4e", 0.0275, 0.2315, 0.1876], ["Ba", "4e", 0.1184, 0.2372, 0.462], ["Ba", "4e", 0.3542, 0.7432, 0.4515], ["Ba", "4e", 0.3932, 0.235, 0.2838], ["Ga", "4e", 0.1965, 0.6831, 0.5998], ["Ga", "4e", 0.3849, 0.1769, 0.5982], ["Se", "4e", 0.0793, 0.7272, 0.1644], ["Se", "4e", 0.1108, 0.735, 0.4827], ["Se", "4e", 0.1867, 0.0503, 0.3258], ["Se", "4e", 0.1879, 0.0802, 0.8251], ["Se", "4e", 0.2286, 0.1868, 0.1258], ["Se", "4e", 0.3726, 0.693, 0.1157], ["Se", "4e", 0.3837, 0.2453, 0.4857], ["Se", "4e", 0.4579, 0.7362, 0.3218]]}}, "notes_on_the_results": {"notes": ["Relaxed Ba₂GaSe₄: space group P2_1/c, 56 atoms in the primitive cell, 31.14 Å³ per atom, 5.03 g/cm³", "Neighbours: Ba1 has 9 Se at 3.25 to 3.74 Å. Ba2 has 8 Se at 3.22 to 3.54 Å. Ba3 has 8 Se at 3.31 to 3.67 Å [BaSe₈ triangular dodecahedron]. Ba4 has 7 Se at 3.28 to 3.51 Å. Ga1 and Ga2 have 4 Se at 2.36 to 2.47 Å [GaSe₄ tetrahedron, angles 101 to 126°]. Se1, Se7 and Se8 have 1 Ga at 2.36 to 2.39 Å and 4 Ba at 3.22 to 3.74 Å. Se2 has 1 Ga at 2.44 Å and 5 Ba at 3.25 to 3.61 Å. Se3 and Se4 have 1 Se at 2.38 Å and 5 Ba at 3.28 to 3.67 Å. Se5 has 2 Ga at 2.44 and 2.47 Å (114° apart) and 3 Ba (1 at 3.25, 1 at 3.41 and 1 at 3.51 Å). Se6 has 2 Ga at 2.41 and 2.43 Å (113° apart) and 2 Ba at 3.32 and 3.39 Å. The shortest Ba–Ga distance is 3.88 Å.", "Formation energy: −1.652 eV per atom, from bcc Ba (space group Im-3m), α-Ga (space group Cmce) and trigonal Se (space group P3_121).", "Magnetism: no moments.", "r²SCAN had relaxed the crystal to 31.15 Å³ per atom.", "Band gap (PBE0): 2.73 eV, direct, at the zone-boundary point k = (0, 0.5, 0). On this structure r²SCAN's gap is 1.43 eV, and direct. Here k is in the reciprocal axes of the conventional cell. PBE0 is meant for wide gaps. In our tests, those that it put under 5 eV were 0.5 eV too wide on average, though ZnO's and AgCl's were a little too narrow."]}, "run_times": {"this_calculation": ["The learned potential PET-MAD, first guess at the structure, which DFT may not use (56 atoms): 14 s on 4 vCPUs (AMD EPYC).", "r²SCAN single point, 3 runs (56 atoms): from 46 s (24 k-points) to 97 s (32 k-points) on 16 vCPUs (Intel Xeon), summing to 3.3 min.", "r²SCAN single point (56 atoms, 3 k-points): 26 s on 4 vCPUs (Intel Xeon).", "r²SCAN relaxation (56 atoms, 8 k-points, 5 steps): 40 s on 16 vCPUs (AMD EPYC).", "PBE0 relaxation (56 atoms, 3 k-points, 6 steps): 4.2 min on 32 vCPUs (AMD EPYC).", "r²SCAN single point with band energies, 2 runs (56 atoms, 8 k-points): 52 s (bands at 11 k-points) and 95 s (bands at 44 k-points) on 16 vCPUs (Intel Xeon).", "PBE0 single point (56 atoms, 4 k-points): 86 s on 32 vCPUs (Intel Xeon).", "Together these used 4.8 vCPU-hours."]}}